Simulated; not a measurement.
{"formula": "Ru2MnSi", "space_group": "Fm-3m", "property": "relaxed structure and ground state", "method": {"name": "PBE", "program": "dft", "in_general": "The crystal is relaxed with density functional theory in a plane-wave PAW code, using PBE, a GGA functional, with spin. DFT starts from a learned potential's guess (PET-MAD or PET-OMat) where that lies near the starting structure, and from the starting structure too where the guess goes far. A few collinear magnetic orders are tried wherever a moment survives, and the relaxation keeps the starting symmetry unless such an order lowers it. All this is at 0 K, for perfectly ordered crystals, without zero-point energy, spin–orbit coupling, a Hubbard U or long-range dispersion forces."}, "values": {"volume_Å3_per_atom": 12.89, "density_g_per_cm3": 9.18, "formation_energy_eV_per_atom": -0.45, "band_gap_eV": 0.0, "magnetic_order": "antiferromagnetic", "net_spin_moment_μB_per_formula_unit": 0.0, "largest_atomic_spin_moment_μB": 2.94}, "structure": {"cell": {"a": 5.909}, "sites": [["Ru", "8c", 0.25, 0.25, 0.25], ["Mn", "4a", 0, 0, 0], ["Si", "4b", 0.5, 0.5, 0.5]], "relaxed_in": "PBE", "starting_structure": "a calculated one from the Materials Cloud three-dimensional crystals database, as copied in the data set Massive Atomic Diversity", "before_relaxation": {"space_group": "Fm-3m", "cell": {"a": 5.844}, "sites": [["Ru", "8c", 0.25, 0.25, 0.25], ["Mn", "4a", 0, 0, 0], ["Si", "4b", 0.5, 0.5, 0.5]]}}, "notes_on_the_results": {"notes": ["Relaxed Ru₂MnSi: space group Fm-3m, 4 atoms in the primitive cell, 12.89 Å³ per atom, 9.18 g/cm³", "Neighbours: Ru has 4 Si at 2.56 Å, 4 Mn at 2.56 Å and 6 Ru at 2.95 Å. Mn has 8 Ru at 2.56 Å and 6 Si at 2.95 Å. Si has 8 Ru at 2.56 Å and 6 Mn at 2.95 Å.", "Formation energy: −0.450 eV per atom, from hcp Ru (space group P6_3/mmc), α-Mn (space group I-43m, taken as ferrimagnetic, unlike the real metal) and Si (space group Fd-3m).", "Magnetism: antiferromagnetic, with no net moment. Spins are opposed in half of the Mn–Mn pairs at 4.18 Å and in all at 5.91 Å. The spins form alternating (111) layers, 3.4 Å apart. The moments within atomic spheres, whose radii are about 0.4 of each atom's shortest bond and so grow with it, are Ru ±0.08, Mn ±2.94 μB.", "This is the lowest state found from five collinear starts. On the structure relaxed from parallel spins, rougher runs with fewer k-points give the states these energies in meV per Mn, by the share of Mn–Mn pairs that are opposed: this order (half at 4.18 Å and all at 5.91 Å), −35; parallel, 0; 2/3 at 4.18 Å and none at 5.91 Å, +53; 2/3 at 4.18 Å and 1/3 at 5.91 Å, +69. With each relaxed and with the full k-points, this state lies 37 meV per Mn below parallel spins. The list leaves out the state without moments, which lies at +1083.", "Band gap (PBE): none, so it is a metal. The density of states at the Fermi level, averaged over about 0.1 eV, is 0.60 per eV per atom."]}, "run_times": {"this_calculation": ["PBE single point, 9 runs: from 3 s (4 atoms, 6×6×6 k-mesh, spin-polarised) to 19 s (8 atoms, 432 k-points, spin-polarised, light settings) on 4 vCPUs, summing to 69 s.", "PBE relaxation, 2 runs (4 atoms, spin-polarised, 4 steps): 10 s (16×16×16 k-mesh) and 16 s (9×9×9 k-mesh) on 4 vCPUs.", "PBE relaxation (8 atoms, 392 k-points, spin-polarised, 4 steps): 9 s on 16 vCPUs (AMD EPYC).", "PBE single point with band energies (8 atoms, 864 k-points, bands at 213 k-points, spin-polarised): 14 s on 16 vCPUs (AMD EPYC).", "Together these used 12 vCPU-minutes."]}}